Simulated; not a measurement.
{"material": "amorphous SiO₂/largely crystalline HfO₂ with an oxide layer of 50% Pm and 50% Sm, at 10.9×10¹⁴ cations/cm²", "family": "thinner and thicker dipole layers between amorphous silica and largely crystalline hafnia", "design": {"dopant": "Pm", "codopant": "Sm", "share": 50, "cations": 12}, "added_cations_1e14_per_cm2": {"Pm": 5.44, "Sm": 5.44}, "method": "Learned potentials made this structure. NEP89 quenched the two films, and PET-MAD relaxed them, and then, with every mass set to 25 u, melted the middle of the stack at 5000 K, held it at 3200 K for 4.5 ps, cooled it to 1400 K in 9 ps and then to 100 K, and relaxed it. r²SCAN in our DFT code at 500 eV (PAW, Γ point, dipole correction) then relaxed it for up to 12 steps, towards 0.12 eV/Å. Atoms tagged 0 stayed where the potentials put them, and those tagged 2 moved as one body. The undoped stacks' and crystalline oxides' values were calculated beforehand in our DFT code, with the same PAW files. A threshold shift is the vacuum step of a blank, which is the same stack with a layer of HfO₂, less this stack's. The learned potential is poor for open 4f shells, so it melted La in place of Pm, and only the DFT relaxation tells the two apart. There Pm is trivalent, with its 4f electrons held in the core, so their levels are left out of the gap. The learned potential is poor for open 4f shells, so it melted Y in place of Sm, and only the DFT relaxation tells the two apart. There Sm is trivalent, with its 4f electrons held in the core, so their levels are left out of the gap. The blank's layer has as many cations as this one. What HSE06 adds to the blank is taken from a blank with eight. No cell was tested for whether bonds still join the silica to the hafnia.", "check_against_measurements": "At this dose the method failed its check. With La, Al and Y, mean shifts from the blank were 0.37 V off, where predicting no shift gives 0.29, though the three came out in the measured order. From the stack with no layer, which wasn't the check's zero, they were 0.20 V off. The measured values were interpolated or scaled from other doses, and the other elements and quantities are unchecked at this one. No measured shift was compared for Pm. No measured shift was compared for Sm.", "limits": "There is no silicon channel, gate metal or fixed charge, and the layer was put at the interface by hand. The potentials have no explicit long-range electrostatics. PET-MAD's energies favour large dipoles more than r²SCAN's do, so it probably exaggerates differences between layers. The slab's free faces can set its gap. The melt's height is fixed by an assumed volume for each oxide, which the added thickness mostly repeats.", "note": "This is one small glass. Its step scatters from glass to glass by 0.6 to 1.2 V, depending on the layer, so only the mean of many is a prediction. A state's shares are as our DFT code divides it among the atoms, and another division would give other shares.", "caution": "Some of these results are doubtful; see the notes after them.", "zero_of_the_shifts": "The blank only adds HfO₂ to HfO₂, which should shift nothing, yet its vacuum step lies 0.41 ± 0.05 V from that of the stack with no layer, for an unknown cause. So the zero of these shifts is unsure by about that much, and those from the blank were mostly more negative than the measured ones.", "threshold_shift_of_all_cells_V": {"mean": -0.766, "standard_error": 0.071, "cells": 128, "mean_from_the_stack_with_no_layer": -0.356}, "r2SCAN": {"vacuum_step_hafnia_less_silica_eV": -1.638, "slab_gap_eV": 3.561, "highest_filled_state_shares": {"O": 0.95, "Si": 0.01, "Hf": 0.0, "Pm": 0.03, "Sm": 0.01}, "lowest_empty_state_shares": {"O": 0.4, "Si": 0.0, "Hf": 0.6, "Pm": 0.0, "Sm": 0.0}, "threshold_shift_V": 0.581, "largest_force_left_eV_per_angstrom": 0.099, "dopants": {"Pm": {"effective_coordination_number": 5.53, "oxygen_bond_angstrom": 2.38, "share_of_its_oxygens_on_Si": 0.56, "share_of_its_oxygens_on_Hf": 0.3}, "Sm": {"effective_coordination_number": 4.8, "oxygen_bond_angstrom": 2.298, "share_of_its_oxygens_on_Si": 0.46, "share_of_its_oxygens_on_Hf": 0.46}}, "Si_O_Si_bridges": 39, "oxygens_on_one_Si": 18, "O_O_bonds": 0}, "structure_from_the_learned_potentials": {"cell_angstrom": [10.5, 10.5, 31.0], "elements": "O Si O O Si O O O Si O O O Si Si O O Si O O Si Si Si O O O O O O O Si Si O O Si O Si Si O Si O O O O O O O Si O O Si O Si O Si O Si O O O Si O O O Si O O Si Si O O O O O O Hf O O Hf O Hf O Hf O O Hf O O O O O O Hf O O Hf Hf O O Hf O Hf O O O O O O Hf Hf Hf O Hf O Hf Hf O Hf O O O O Hf O O O Hf Hf O O Hf O O O Hf O O Hf O O O Hf O O O Pm O O O O Sm O O O O O O Pm O O O Sm Pm O Pm Sm Pm O O Sm Sm Sm Pm O O", "tags": "111010011110011110000000011011011100110100001000111110100110100100001011222122221211212122112121111122112111112221121122112212211222121112221221111111111111111111111111111111", "positions_angstrom": [[7.614, 8.087, 10.797], [7.261, 7.282, 12.164], [6.011, 6.208, 9.304], [5.727, 4.44, 7.555], [4.36, 7.185, 12.246], [9.86, 3.636, 6.155], [4.069, 10.345, 7.894], [5.82, 7.812, 12.72], [9.673, 1.356, 16.633], [6.812, 3.752, 9.833], [7.351, 5.708, 11.911], [3.89, 1.062, 5.551], [5.192, 7.603, 6.339], [6.728, 1.65, 13.003], [0.895, 4.73, 10.3], [3.163, 5.785, 9.312], [1.558, 6.004, 9.534], [2.062, 2.992, 5.904], [9.553, 6.292, 6.313], [6.739, 4.906, 8.712], [4.602, 10.347, 6.348], [10.162, 10.208, 6.781], [0.714, 2.523, 8.091], [4.682, 3.587, 5.467], [3.867, 2.398, 7.81], [2.158, 10.295, 15.891], [3.733, 2.649, 15.034], [0.279, 1.008, 5.984], [8.737, 2.009, 9.338], [8.537, 8.675, 9.621], [3.622, 2.554, 6.19], [1.128, 7.264, 10.499], [2.17, 0.737, 12.576], [8.609, 7.359, 15.009], [6.201, 0.14, 6.516], [4.479, 6.776, 9.183], [0.707, 8.751, 10.971], [0.684, 1.44, 10.483], [4.22, 1.172, 8.836], [3.374, 1.285, 10.179], [7.399, 4.626, 5.579], [4.439, 8.884, 5.641], [8.222, 4.952, 8.026], [5.248, 6.187, 5.544], [5.848, 1.391, 9.27], [1.017, 6.368, 8.02], [5.783, 4.693, 5.962], [9.318, 7.638, 8.649], [10.14, 3.132, 12.254], [0.874, 4.182, 11.889], [1.898, 9.694, 10.41], [2.102, 0.701, 10.984], [7.929, 0.886, 13.745], [8.778, 4.847, 6.479], [5.185, 1.169, 12.922], [7.301, 9.563, 7.019], [8.658, 9.953, 6.24], [0.465, 5.453, 12.857], [3.267, 8.061, 13.099], [10.303, 7.266, 7.404], [6.528, 3.156, 13.697], [10.142, 0.188, 8.335], [4.367, 7.405, 7.709], [7.17, 2.169, 9.902], [7.586, 9.566, 8.621], [0.325, 8.695, 6.751], [10.347, 1.604, 9.102], [0.586, 2.57, 6.476], [7.323, 1.82, 11.471], [6.732, 8.081, 6.616], [9.758, 9.35, 10.464], [4.324, 7.568, 10.613], [8.852, 9.601, 23.519], [5.352, 6.879, 23.718], [1.853, 8.353, 25.104], [6.956, 8.279, 21.43], [3.594, 1.957, 25.527], [0.099, 0.516, 23.997], [5.346, 4.349, 23.521], [0.099, 5.765, 24.004], [8.827, 5.501, 19.758], [5.355, 8.352, 25.108], [3.568, 5.117, 21.739], [1.793, 0.166, 19.731], [7.1, 0.515, 24.005], [5.253, 10.43, 19.714], [7.098, 1.954, 25.533], [5.574, 5.521, 19.943], [0.102, 9.648, 25.471], [1.85, 6.878, 23.716], [0.098, 6.807, 17.934], [8.876, 4.158, 21.357], [1.849, 1.629, 23.712], [8.878, 8.07, 19.779], [8.846, 3.101, 25.108], [1.893, 9.364, 21.292], [3.572, 0.283, 21.823], [5.074, 2.57, 20.418], [7.168, 1.602, 20.154], [6.757, 1.482, 18.254], [1.847, 3.1, 25.105], [7.106, 9.648, 25.481], [2.113, 2.629, 20.254], [0.038, 2.986, 21.581], [3.602, 7.208, 25.527], [5.555, 0.068, 15.945], [7.203, 3.052, 21.637], [5.518, 4.221, 21.44], [0.134, 1.542, 20.07], [1.765, 5.846, 17.317], [0.099, 1.954, 25.529], [3.6, 5.765, 24.003], [8.851, 6.879, 23.717], [3.63, 1.32, 19.688], [1.692, 4.208, 21.375], [8.849, 1.632, 23.715], [0.089, 6.897, 20.041], [3.757, 8.22, 21.361], [3.604, 9.651, 25.479], [0.104, 7.206, 25.532], [0.084, 5.553, 21.781], [8.873, 9.418, 21.375], [5.358, 9.599, 23.523], [5.35, 1.628, 23.719], [7.199, 5.561, 21.881], [8.853, 8.352, 25.105], [7.1, 5.764, 24.006], [1.648, 5.367, 19.663], [8.848, 0.309, 19.917], [3.6, 0.515, 24.002], [7.09, 4.397, 25.482], [1.856, 9.6, 23.518], [0.187, 1.73, 17.918], [5.346, 3.103, 25.107], [7.075, 0.289, 21.839], [0.13, 0.279, 21.787], [5.29, 9.511, 21.461], [8.841, 4.351, 23.524], [7.104, 7.205, 25.533], [1.847, 4.35, 23.522], [7.224, 6.804, 20.113], [0.092, 4.397, 25.478], [3.595, 4.4, 25.479], [8.894, 5.759, 15.283], [9.024, 4.463, 17.409], [1.916, 7.199, 15.885], [2.276, 3.516, 12.213], [0.1, 1.522, 15.286], [0.527, 8.898, 12.567], [0.696, 8.96, 16.792], [8.491, 2.448, 16.456], [3.692, 1.899, 17.845], [1.084, 4.176, 16.672], [10.016, 8.165, 15.154], [0.124, 8.278, 21.591], [6.21, 7.659, 18.58], [3.874, 10.214, 14.259], [1.791, 7.992, 19.684], [3.716, 6.075, 17.758], [7.34, 7.775, 15.942], [3.597, 6.581, 19.912], [10.149, 0.812, 13.103], [4.239, 5.639, 12.682], [8.536, 4.486, 13.292], [1.26, 7.234, 13.769], [6.99, 9.754, 17.48], [8.31, 7.549, 13.399], [8.857, 2.837, 19.722], [4.19, 3.442, 13.055], [2.075, 2.1, 16.364], [5.712, 6.432, 16.883], [5.797, 2.402, 16.368], [9.288, 10.294, 16.878], [6.717, 4.65, 17.057]]}, "structure_after_r2SCAN": {"cell_angstrom": [10.5, 10.5, 31.0], "elements": "O Si O O Si O O O Si O O O Si Si O O Si O O Si Si Si O O O O O O O Si Si O O Si O Si Si O Si O O O O O O O Si O O Si O Si O Si O Si O O O Si O O O Si O O Si Si O O O O O O Hf O O Hf O Hf O Hf O O Hf O O O O O O Hf O O Hf Hf O O Hf O Hf O O O O O O Hf Hf Hf O Hf O Hf Hf O Hf O O O O Hf O O O Hf Hf O O Hf O O O Hf O O Hf O O O Hf O O O Pm O O O O Sm O O O O O O Pm O O O Sm Pm O Pm Sm Pm O O Sm Sm Sm Pm O O", "tags": "111010011110011110000000011011011100110100001000111110100110100100001011222122221211212122112121111122112111112221121122112212211222121112221221111111111111111111111111111111", "positions_angstrom": [[7.572, 7.956, 10.686], [7.333, 7.386, 12.189], [5.98, 6.158, 9.357], [5.727, 4.44, 7.555], [4.381, 7.447, 12.102], [9.86, 3.636, 6.155], [4.069, 10.345, 7.894], [5.854, 7.893, 12.692], [9.717, 1.943, 16.126], [6.789, 3.738, 9.845], [7.466, 5.806, 12.289], [3.89, 1.062, 5.551], [5.192, 7.603, 6.339], [6.824, 1.636, 12.872], [0.83, 4.775, 10.237], [3.163, 5.809, 9.377], [1.547, 6.039, 9.534], [2.062, 2.992, 5.904], [9.553, 6.292, 6.313], [6.739, 4.906, 8.712], [4.602, 10.347, 6.348], [10.162, 10.208, 6.781], [0.714, 2.523, 8.091], [4.682, 3.587, 5.467], [3.867, 2.398, 7.81], [2.4, 10.882, 15.633], [3.983, 3.328, 14.552], [0.279, 1.008, 5.984], [8.744, 2.058, 9.213], [8.508, 8.65, 9.6], [3.622, 2.554, 6.19], [1.147, 7.328, 10.49], [2.21, 0.799, 12.517], [8.794, 7.913, 14.741], [6.201, 0.14, 6.516], [4.479, 6.776, 9.183], [0.71, 8.851, 10.834], [0.64, 1.446, 10.505], [4.22, 1.172, 8.836], [3.369, 1.38, 10.163], [7.399, 4.626, 5.579], [4.439, 8.884, 5.641], [8.222, 4.952, 8.026], [5.248, 6.187, 5.544], [5.848, 1.398, 9.247], [1.017, 6.368, 8.02], [5.783, 4.693, 5.962], [9.318, 7.638, 8.649], [10.067, 3.17, 12.15], [0.808, 4.204, 11.813], [1.893, 9.787, 10.241], [2.105, 0.749, 10.939], [7.966, 0.83, 13.659], [8.778, 4.847, 6.479], [5.269, 1.245, 12.662], [7.301, 9.563, 7.019], [8.658, 9.953, 6.24], [0.423, 5.453, 12.8], [3.356, 8.389, 12.944], [10.303, 7.266, 7.404], [6.715, 3.17, 13.498], [10.142, 0.188, 8.335], [4.367, 7.405, 7.709], [7.207, 2.151, 9.839], [7.586, 9.566, 8.621], [0.325, 8.695, 6.751], [10.347, 1.604, 9.102], [0.586, 2.57, 6.476], [7.486, 1.683, 11.352], [6.732, 8.081, 6.616], [9.705, 9.375, 10.425], [4.374, 7.772, 10.476], [8.995, 10.36, 22.907], [5.496, 7.638, 23.106], [1.996, 9.112, 24.492], [7.046, 9.015, 20.825], [3.738, 2.716, 24.916], [0.242, 1.275, 23.386], [5.489, 5.108, 22.91], [0.242, 6.524, 23.393], [8.907, 6.218, 19.189], [5.498, 9.111, 24.497], [3.739, 5.852, 21.13], [1.928, 0.902, 19.108], [7.244, 1.274, 23.393], [5.331, 11.084, 19.059], [7.242, 2.713, 24.921], [5.797, 6.088, 19.307], [0.246, 10.407, 24.859], [1.994, 7.637, 23.104], [0.1, 7.255, 17.441], [9.003, 4.895, 20.772], [1.992, 2.388, 23.1], [8.968, 8.788, 19.186], [8.99, 3.86, 24.497], [1.998, 10.112, 20.674], [3.713, 1.054, 21.224], [5.264, 3.225, 19.822], [7.345, 2.332, 19.536], [6.988, 2.083, 17.66], [1.99, 3.859, 24.493], [7.249, 10.407, 24.869], [2.289, 3.364, 19.681], [0.178, 3.741, 20.963], [3.745, 7.968, 24.916], [5.576, 0.597, 15.542], [7.366, 3.776, 21.059], [5.66, 4.886, 20.84], [0.298, 2.276, 19.483], [1.84, 6.351, 16.91], [0.242, 2.713, 24.917], [3.744, 6.524, 23.391], [8.995, 7.638, 23.105], [3.783, 2.037, 19.063], [1.855, 4.938, 20.783], [8.992, 2.39, 23.104], [0.18, 7.59, 19.468], [3.817, 9.004, 20.773], [3.748, 10.41, 24.868], [0.247, 7.965, 24.92], [0.217, 6.295, 21.196], [8.982, 10.138, 20.777], [5.501, 10.358, 22.911], [5.494, 2.386, 23.107], [7.316, 6.313, 21.291], [8.997, 9.111, 24.494], [7.243, 6.523, 23.394], [1.786, 6.099, 19.114], [9.031, 1.056, 19.394], [3.743, 1.274, 23.39], [7.233, 5.156, 24.871], [2.0, 10.359, 22.906], [0.251, 2.396, 17.371], [5.49, 3.862, 24.496], [7.187, 1.025, 21.22], [0.312, 1.023, 21.205], [5.39, 10.264, 20.846], [8.984, 5.11, 22.913], [7.247, 7.964, 24.922], [1.99, 5.108, 22.91], [7.312, 7.525, 19.522], [0.235, 5.156, 24.867], [3.739, 5.159, 24.868], [9.114, 6.314, 14.968], [9.138, 5.094, 17.007], [2.086, 7.824, 15.631], [2.234, 3.553, 12.083], [0.175, 1.816, 14.799], [0.594, 9.108, 12.408], [0.861, 9.635, 16.582], [8.719, 3.186, 15.758], [3.868, 2.676, 17.263], [1.08, 4.8, 16.096], [10.169, 8.755, 14.875], [0.248, 9.023, 20.986], [6.08, 8.294, 18.095], [3.911, 10.465, 13.992], [1.815, 8.76, 18.96], [3.834, 6.43, 17.186], [7.561, 8.333, 15.716], [3.858, 7.34, 19.234], [10.062, 0.817, 12.854], [4.072, 5.913, 12.439], [8.744, 4.472, 13.51], [1.306, 7.382, 13.58], [7.008, 10.328, 16.974], [8.39, 8.123, 13.17], [8.995, 3.6, 19.102], [4.365, 3.683, 12.454], [2.191, 2.714, 15.69], [5.781, 6.914, 16.207], [5.881, 2.942, 15.849], [9.228, 10.953, 16.524], [6.875, 5.145, 16.463]]}, "notes_on_the_results": {"known_limit": "Where our DFT code holds a lanthanide's 4f shell in the core, it uses pslibrary's PAW files with an added f projector. That projector was set by agreement with VASP, so a repeat in VASP isn't wholly independent. "}, "run_times": ["melt and quench of 2 cells with the learned potential PET-MAD, 64 runs (174 atoms): 3,325 to 5,804 s each on 4 vCPUs (AMD EPYC, Intel Xeon).", "r²SCAN relaxation in our DFT code, 128 runs (174 atoms): 193 to 1,130 s each on 16 vCPUs (AMD EPYC, Intel Xeon).", "HSE06 single point in our DFT code, 4 runs (174 atoms): 570 to 1,102 s each on 16 vCPUs (AMD EPYC, Intel Xeon)."]}